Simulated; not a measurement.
{"formula": "AcIBrF", "space_group": "R3m", "property": "spin–orbit splittings at the band edges", "method": {"name": "r²SCAN with spin–orbit coupling", "program": "dft", "known_error": "In our tests on 11 semiconductors with no atom heavier than tellurium, r²SCAN's split-off energies were typically 5% under the measured ones (in Carrier and Wei, arXiv:cond-mat/0403409), while its gaps are usually too narrow, and its spin splittings have had only one test against measurement (Sakano et al., arXiv:1205.3005)."}, "notes": ["The bands, and so the gap, were made self-consistent with spin–orbit coupling, with no atom moved.", "Coordinates of k are in the reciprocal axes of the conventional cell.", "The remaining notes are on the crystal's structure and ground state.", "The gap of a halide in r²SCAN+rVV10 is typically 25 to 35% too narrow, by our tests.", "With spin–orbit coupling a gap in r²SCAN+rVV10 is usually too narrow, so it needn't be nearer the real one than the gap without."], "structure": {"cell": {"a": 4.393, "c": 22.377}, "sites": [["Ac", "3a", 0, 0, 0], ["I", "3a", 0, 0, 0.2309], ["Br", "3a", 0, 0, 0.4207], ["F", "3a", 0, 0, 0.667]], "relaxed_in": "r²SCAN+rVV10", "starting_structure": "a calculated one from the Alexandria database"}, "values": {"r²SCAN_gap_without_the_coupling_eV": 4.04, "r²SCAN_gap_with_the_coupling_eV": 3.71, "valence_top_at": "near k = (0, 0, 0.02)", "conduction_bottom_at": "zone-boundary point k = (0, 0, 1.5)", "valence_split_off_energy_eV": 0.98, "valence_spin_splitting_meV": 0, "valence_spin_splitting_coefficient_α_eV_Å": "under 0.05", "conduction_spin_splitting_meV": 0, "conduction_spin_splitting_coefficient_α_eV_Å": "under 0.05"}, "ground_state": {"method": "r²SCAN+rVV10", "program": "dft", "energy_above_hull_meV_per_atom": 10, "magnetic_order": "none"}, "notes_on_the_results": {"notes": ["Without the coupling, the valence edge at Γ has three levels within 232 meV. With it, the second pair of levels there lies 191 meV lower than the first, and the third 1.10 eV lower. That fits one threefold level which the crystal field has split, with a split-off energy of 981 meV, though the levels' orbitals weren't examined.", "Without the coupling, the conduction edge isn't a threefold level that lies clear of the other bands, so it gets no split-off energy.", "Spins at the valence edge: the band's two branches lie within 1 meV of each other. Near Γ they have no splitting that is linear in k, or one with a coefficient under 0.05 eV Å.", "Spins at the conduction edge: the band's two branches lie within 1 meV of each other. Near the zone-boundary point k = (0, 0, 1.5) they have no splitting that is linear in k, or one with a coefficient under 0.05 eV Å. The fit gives about 0.016, which is too small to be resolved here."]}, "run_times": {"this_property": ["r²SCAN single point, 2 runs (4 atoms): 7 s (81 k-points) and 8 s (338 k-points) on 4 vCPUs.", "r²SCAN single point with band energies, 3 runs (4 atoms, 81 k-points): from 5 s (bands at 7 k-points) to 13 s (bands at 68 k-points) on 4 vCPUs (AMD EPYC), summing to 24 s.", "r²SCAN+SOC single point with band energies (4 atoms, 81 k-points, with a search for the band edges over many further k-points): 13 s on 16 vCPUs (AMD EPYC).", "Together these used 6.1 vCPU-minutes."]}}